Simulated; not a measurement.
{"formula": "LaCuSe2", "space_group": "P2_1/c", "property": "band gap under pressure", "method": {"name": "r²SCAN+rVV10, from cells of slightly less and more volume with the shape and atoms relaxed, at 0 K", "program": "dft", "known_error": "In our tests of r²SCAN on nine mostly stiff crystals without moments, the gap's dE/d ln V was on average 1.0 eV from the measured one and its dE/dP 7 meV per GPa, though a soft crystal's error per GPa can be many times that."}, "notes": ["The remaining notes are on the crystal's structure and ground state.", "A crystal with this formula and space group has been made, but this one began from another, predicted structure, and needn't have the same arrangement of atoms.", "r²SCAN+rVV10 puts Cu's and Ag's filled d levels too high, so such a compound's gap is typically 0.6 to 1.1 eV too narrow, and can close."], "caution": "The crystal's structure or ground state is in some doubt; see the notes after the results.", "structure": {"cell": {"a": 6.796, "b": 7.114, "c": 8.148, "beta": 107.51}, "sites": [["La", "4e", 0.2704, 0.2143, 0.4436], ["Cu", "4e", 0.2411, 0.7363, 0.6755], ["Se", "4e", 0.06, 0.7079, 0.8828], ["Se", "4e", 0.5004, 0.0084, 0.2294]], "relaxed_in": "r²SCAN+rVV10", "starting_structure": "a calculated one from the Alexandria database"}, "values": {"gap_slope_with_pressure_meV_per_GPa": -56.0, "gap_slope_with_log_volume_eV": 3.71, "least_direct_gap_slope_with_log_volume_eV": 3.71, "hydrostatic_bulk_modulus_GPa": 66.3}, "ground_state": {"method": "r²SCAN+rVV10", "program": "dft", "energy_above_hull_meV_per_atom": 46, "band_gap_eV": 0.21, "magnetic_order": "none"}, "notes_on_the_results": {"notes": ["With 1% less and more volume (steps of 0.01 in ln V), and the shape and atoms relaxed, the pressure changes by +0.68 and −0.65 GPa, which is a bulk modulus of 66.3 GPa. Each 1% of volume changes a by 0.24%, b by 0.64% and c by 0.16%, and the angles too.", "The r²SCAN+rVV10 gap changes by −37 meV when squeezed and by +37 meV when stretched, so dE/d ln V is 3.71 eV and dE/dP is −56.0 meV per GPa.", "The gap stays direct, so the least direct gap has nearly the same slope.", "The remaining notes are on the crystal's structure and ground state.", "The crystal's relaxation moved far from the starting structure.", "The crystal lies 46 meV per atom above another structure of this formula, a measured one (COD 1532579) in space group P2_1/c too but with its atoms arranged differently."]}, "run_times": {"this_property": ["r²SCAN+rVV10 relaxation in a fixed cell, 7 runs (16 atoms, 120 k-points): from 24 s (1 step) to 57 s (4 steps) on 16 vCPUs, summing to 5.2 min.", "r²SCAN+rVV10 single point with band energies, 3 runs (16 atoms, 60 k-points, bands at 131 k-points): 34 to 61 s each on 16 vCPUs (Intel Xeon), summing to 2.2 min.", "Together these used 2.0 vCPU-hours."]}}